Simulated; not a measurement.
{"fragment": "SiH3N(CH3)2", "formula": "SiC2H9N", "covered_by": "iPr-dad*, 1 in the cell, or 0.6 a nm²", "abbreviations": {"iPr-dad": "1,4-diisopropyl-1,4-diazabutadiene, C8H16N2"}, "face": "CoSi(100)", "about": "Part of a network of reactions for the thermal atomic layer deposition of CoSi on itself. The slab was cut from the crystal at rev-vdW-DF2's lattice (a = 4.419 Å), and is 7.5 Å thick, with its lowest 50% of atoms held and Co and Si outermost. In rev-vdW-DF2 it had the lowest surface energy, by only 1 to 3%, of 29 endings of 6 low-index faces that aren't polar, each in its smallest cell, at chemical potentials midway between those of the film's equilibria with its two neighbouring solids. In rev-vdW-DF2's tests of this slab with Cl, CO and an adatom, a finer k-mesh than the energies' moved an energy of adsorption by up to 0.008 eV (0.5%), a wider cell (where the site was the same) by 0.005 eV (0.3%), and more held layers by 0.01 eV (0.7%), where the percentages are of those energies' mean size. The clean slab has no moment in rev-vdW-DF2, but r²SCAN+rVV10 has a magnetic state that is 20 meV an atom lower, which isn't used.", "method": "Plane-wave PAW DFT in our DFT code. rev-vdW-DF2 made the structures and vibrations, from starts that learned potentials proposed, and r²SCAN+rVV10, optB88-vdW and RPBE are single points on those structures. optB88-vdW is close kin to rev-vdW-DF2, so their agreement shows little. RPBE has no dispersion, so it binds large fragments too weakly, to the slab and to each other. A star marks what is adsorbed. Energies are electronic, with no zero-point energy unless they say so. PET-MAD ran with D3 dispersion. The slab is Co64Si64, with its lowest 64 atoms held, in a cell of 1.56 nm² by 27.5 Å, with a dipole correction. Its k-mesh is 2×2 shifted for structures and 2×2 shifted for energies, which are extrapolated from a Gaussian smearing of 0.2 eV. Each energy had a search for lower electronic states. rev-vdW-DF2's also tested for a magnet, and the other methods have spin only where it found one. In a bond or a structure the slab's atoms are marked (s) and the layer's (l), and z is from the slab's highest atom under the layer alone. Atoms count as bonded within 1.22 times the sum of their covalent radii plus 0.1 Å, and hollows of different stacking aren't told apart. Wavenumbers are with the slab held still, so by the reduced mass the stretch of a bond to one of its atoms is too low, by up to about half where that atom is much the lighter. The layer is held still too, so the stretch of a heavy atom's bond to one of its light atoms can be several times too low. The layer's copies are spectators, and whatever the equation names is added to them. Every structure has that same count, which stay whole on the slab but are arranged anew, and its energy is taken against the layer alone, as its own search arranged it, which needn't be the lowest way. What is added can squeeze the spectators into the rest of a small cell, which can cost more than on a wide face at this coverage. Only a metal atom that is added, bare or in a complex, may bond to spectators, and not if one of its ligands is their like. Any other bond to one counts as another species, and so as another step. Whether such a layer would form, or last at a process's temperature, isn't tested here.", "the_layer_alone_in_rev-vdW-DF2": {"copies_by_their_bonds": {"C to 1 Co; C to 1 Co and 1 Si; N to 1 Co and 1 Si; N to 1 Si": 1}}, "known_errors": ["Against 9 binding energies of H, O and small molecules on Ru, Rh and Ir, derived from measurements, the mean absolute error was 0.33 eV (29% of the mean size) in rev-vdW-DF2, 0.49 (43%) in r²SCAN+rVV10, 0.33 (29%) in optB88-vdW and 0.29 (25%) in RPBE. In rev-vdW-DF2, all of them were too strong. RPBE's error is mostly that of NH₃ and two alkanes, which it binds too weakly or not at all. In rev-vdW-DF2, 7 differences between them of over 0.2 eV (0.61 on average) were 25% off, and 100% had the right sign. So rev-vdW-DF2 missed our pass mark (0.2 eV and 25%, with differences under 50% off and 85% right in sign). Trends between faces are barely tested. No measured case had a halogen, a precursor or a large ligand, or was on Mo or a compound.", "That check is of clean faces. Among spectators only two values were checked, water's binding among O on Ru and CO's barrier to burning among O on Rh (with 0.44 of a layer, against the measured 0.5), and the mean absolute error was 0.18 eV (20% of the mean size) in rev-vdW-DF2, 0.33 (37%) in r²SCAN+rVV10, 0.18 (21%) in optB88-vdW and 0.27 (30%) in RPBE. These are too few for a pass.", "A lower arrangement may exist. A fragment that is no step's reactant has seldom had such a start.", "Of 161 random states and tops on covered faces, a search twice as long from another seed found one lower by over 0.1 eV for 29 (18%), by 1.12 eV at most, and only a higher one for 25. It found one for 1 of the 2 that had none.", "In 14 random cases with no spin in the narrower cells, VASP's r²SCAN+rVV10 gave the saddles' heights over their two ends within 0.008 eV of this program's on average (1.0% of their mean size), and 0.04 eV at worst."], "search": "The learned potential PET-MAD relaxed 56 starts, and then 32 changes to the lowest. The starts brought the free molecule down onto the layer or into a hole in it, or took its poses from the clean face, so a lower form may lie behind a barrier. Some were set aside, as it broke up (9 starts). Another learned potential relaxed the lowest again. DFT relaxed 5 of the proposed structures.", "reaction": "SiH3N(CH3)2(g) → SiH3N(CH3)2*", "its_energy_eV": {"covered": {"rev-vdW-DF2": -2.01, "r²SCAN+rVV10": -2.3, "optB88-vdW": -1.95, "RPBE": -0.45, "range": "1.85 eV, 110% of their mean size (0.35 eV without RPBE)", "signs": "agree"}, "clean": {"rev-vdW-DF2": -2.05, "r²SCAN+rVV10": -2.34, "optB88-vdW": -1.97, "RPBE": -0.81}}, "rise_from_the_clean_face_eV": {"rev-vdW-DF2": 0.04, "r²SCAN+rVV10": 0.04, "optB88-vdW": 0.02, "RPBE": 0.35, "range": "0.33 eV, 293% of their mean size (0.02 eV without RPBE)", "signs": "too near zero to tell"}, "entrance": "PET-MAD pressed the molecule through the layer onto the slab and lifted it off in several ways, and DFT relaxed only the highest point of the lowest one or two, with the height of its centre held and springs that keep its bonds from stretching far, which can raise it. A point whose layer then moved by over 0.8 Å is passed over, so the easiest way in may be lower. It lay 4.3 Å from the slab, and at -0.23 eV against the free molecule in rev-vdW-DF2. So no clear barrier over the gas was seen, but the potential may hide one further in. The layer moved by up to 0.3 Å in that relaxation, so a point further in may lie higher.", "in_rev-vdW-DF2": {"bonded": "N to 1 Si; Si to 1 Co and 1 Si; H to 1 Co", "bonded_on_the_clean_face": "N to 1 Si; Si to 1 Co and 1 Si; H to 1 Co", "bonds_to_the_slab_Å": {"N5–Si(s)": [1.99], "Si10–Co(s)": [2.21], "Si10–Si(s)": [2.74], "H11–Co(s)": [1.52]}, "own_bonds_Å": {"C1–N5": 1.48, "N5–C6": 1.48, "N5–Si10": 1.89, "Si10–H11": 1.81, "Si10–H12": 1.5, "Si10–H13": 1.5}, "bader_charge_e": -0.2, "bader_charges_e": {"C1": 0.26, "N5": -1.49, "C6": 0.29, "Si10": 2.21}, "work_function_eV": {"the_layer_alone": 3.91, "with_it": 3.61}, "wavenumbers_cm-1": "88 97 120 189 214 251 260 273 300 313 354 451 506 539 743 801 848 889 929 1014 1062 1110 1134 1206 1366 1400 1406 1420 1426 1436 1827 2098 2116 2766 2912 2935 2977 3023 3039", "moment_of_the_cell_μB": {"the_layer_alone": 0.19, "with_it": 0}, "to_the_nearest_spectators_Å": ["H9–H(l) 2.12"], "structure_Å": "C1 0.00 0.00 2.45; H2 0.87 0.58 2.12; H3 -0.93 0.44 2.01; H4 -0.08 0.05 3.55; N5 0.13 -1.41 2.01; C6 -0.93 -2.24 2.63; H7 -0.80 -2.24 3.73; H8 -1.92 -1.83 2.37; H9 -0.87 -3.26 2.25; Si10 1.89 -2.09 2.13; H11 3.36 -2.69 1.27; H12 2.57 -0.97 2.87; H13 1.69 -3.20 3.12; Si(s) 0.24 -1.48 0.02; Co(s) 2.47 -2.53 0.04; H(l) 0.08 -5.16 2.31"}, "notes": ["Some of the clean face's values are from a cell of another width."], "doubts": ["Some of these results are doubtful; see the notes after them."], "notes_on_the_results": {"doubts": ["On PET-MAD 9 of 56 starts of SiH3N(CH3)2* broke up, so it may split where it reaches the slab, as most of those starts put it in a ready hole in the layer. Its state is only the lowest that stayed whole.", "In rev-vdW-DF2 2 of 5 starts of SiH3N(CH3)2* on the clean face didn't stay as they were. The lowest of those became SiH2N(CH3)2* + H*, 0.10 eV below the given state, which may be short-lived.", "On PET-MAD 37 of 112 starts of SiH3N(CH3)2* on the clean face broke up, so it may split as it lands. Its state is only the lowest that stayed whole.", "The layer alone has a moment, but r²SCAN+rVV10 would make the whole slab a magnet. So that method ran without spin, and its energy includes rev-vdW-DF2's change with spin, of -0.00 eV."]}, "run_times": ["a search for a fragment's layers with the learned potential PET-MAD (284 atoms): 8,229 s on 16 vCPUs (AMD EPYC).", "anneals by molecular dynamics, and relaxations with a learned potential, and not DFT (154 atoms): 117 s on one shared H100.", "relaxations with a learned potential, and not DFT, 2 runs (154 to 167 atoms): 2 to 3 s each on one shared H100.", "rev-vdW-DF2 relaxation of a slab in our DFT code, 10 runs (154 to 167 atoms): 309 to 974 s each on 16 vCPUs (AMD EPYC, Intel Xeon).", "rev-vdW-DF2 single point on a slab in our DFT code, with a search for lower electronic states, 6 runs (154 to 167 atoms): 72 to 3,136 s each on 16 vCPUs (AMD EPYC, Intel Xeon).", "a search for a fragment's poses with the learned potential PET-MAD (141 atoms): 1,476 s on 16 vCPUs (AMD EPYC).", "a search for a fragment's poses among spectators with the learned potential PET-MAD (167 atoms): 1,510 s on 16 vCPUs (AMD EPYC).", "r²SCAN+rVV10 single point on a slab in our DFT code, with a search for lower electronic states, 4 runs (154 to 167 atoms): 272 to 412 s each on 16 vCPUs (AMD EPYC, Intel Xeon).", "optB88-vdW single point on a slab in our DFT code, with a search for lower electronic states, 4 runs (154 to 167 atoms): 58 to 1,454 s each on 16 vCPUs (AMD EPYC, Intel Xeon).", "RPBE single point on a slab in our DFT code, with a search for lower electronic states, 4 runs (154 to 167 atoms): 116 to 1,697 s each on 16 vCPUs (AMD EPYC, Intel Xeon).", "rev-vdW-DF2 force constants of an adsorbate by finite differences in our DFT code, 3 runs (167 atoms): 613 to 1,002 s each on 16 vCPUs (AMD EPYC).", "rev-vdW-DF2 relaxation with a molecule's height held in our DFT code, with the learned potential PET-MAD choosing the steps, 2 runs (167 atoms): 222 to 704 s each on 16 vCPUs (AMD EPYC, Intel Xeon)."]}